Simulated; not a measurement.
{"formula": "Ba3Ti3O6(BO3)2", "space_group": "P-62m", "property": "relaxed structure and formation energy", "method": {"name": "r²SCAN", "program": "dft", "known_error": "On oxides and halides in our tests, it missed measured formation enthalpies by 0.07 eV per atom and volumes by 1% on average. Its competing phases and elements may have used any of our builds. Put on one zero, their energies agreed within 0.13 meV per atom in nine of ten, but about one magnetic run in fifty ended in another state."}, "notes": ["A learned potential took the relaxation's first steps, and DFT finished it. No distortion of lower symmetry was looked for, except any that an order of spins or orbitals brings, so the crystal may be unstable against one.", "The hull is built from a list of measured and predicted phases of these elements, in the same method. Most of those were relaxed by a learned potential and then loosely by DFT, which in a few left the potential's cell as it was.", "In our tests the cohesive energies of 22 transition metals missed by 0.4 eV per atom on average, and a compound carries its elements' errors in proportion.", "A label such as O1 counts that element's sites, in the structure's order.", "Our list of phases has no other structure of this formula, so none was compared.", "The gap in r²SCAN is typically 20 to 30% too narrow, by our tests."], "structure": {"cell": {"a": 8.8, "c": 3.814}, "sites": [["Ba", "3f", 0.4041, 0, 0], ["Ti", "3g", 0.7657, 0, 0.5], ["B", "2d", "1/3", "2/3", 0.5], ["O", "3f", 0.7363, 0, 0], ["O", "3g", 0.1855, 0, 0.5], ["O", "6k", 0.1858, 0.6813, 0.5]], "relaxed_in": "r²SCAN", "before_relaxation": {"source": "a measured one from the Crystallography Open Database", "space_group": "P-62m", "cell": {"a": 8.738, "c": 3.942}, "sites": [["Ba", "3f", 0.3997, 0, 0], ["Ti", "3g", 0.7633, 0, 0.5], ["B", "2d", "1/3", "2/3", 0.5], ["O", "3f", 0.7393, 0, 0], ["O", "3g", 0.1896, 0, 0.5], ["O", "6k", 0.1835, 0.6778, 0.5]]}}, "values": {"formation_energy_eV_per_atom": -3.215, "energy_above_hull_meV_per_atom": 14, "cohesive_energy_eV_per_atom": 6.55, "band_gap_eV": 2.64, "gap_is_direct": false, "least_direct_gap_eV": 3.0, "density_g_per_cm3": 4.99, "volume_Å3_per_atom": 12.79, "magnetic_order": "none", "dimensions_of_bonding": 3, "is_polar": false, "nearest_neighbours_Å": {"B–O": 1.37, "Ti–O": 1.88, "Ba–O": 2.71}, "neighbours": {"Ba": "13 O at 2.71 to 3.13 Å", "Ti": "6 O (2 at 1.88, 2 at 1.92 and 2 at 2.11 Å) [TiO₆ octahedron, uneven bonds, angles 84 to 97°]", "B": "3 O at 1.37 Å", "O1": "2 Ti at 1.92 Å (165° apart) and 3 Ba (1 at 2.92 and 2 at 3.13 Å)", "O2": "2 Ti at 1.88 Å (143° apart) and 2 Ba at 2.71 Å", "O3": "1 B at 1.37 Å, 1 Ti at 2.11 Å (B–O–Ti 167°) and 4 Ba (2 at 2.88 and 2 at 3.13 Å)"}, "shortest_distances_of_other_pairs_Å": {"Ba–B": 3.29, "Ti–Ti": 3.57, "Ba–Ti": 3.63, "Ba–Ba": 3.81}, "lowest_mixture_of_other_formulas": [{"formula": "BaTiO3", "space_group": "R3m", "share_of_atoms": 0.5, "formation_energy_eV_per_atom": -3.408, "structure_is_from": "the Materials Project"}, {"formula": "BaTi(BO3)2", "space_group": "R-3", "share_of_atoms": 0.5, "formation_energy_eV_per_atom": -3.051, "structure_is_from": "the Materials Project"}], "energy_above_that_mixture_meV_per_atom": 14}, "measured": ["Measured at an unlisted temperature: a = 8.738 Å and c = 3.942 Å (Park et al., Journal of Solid State Chemistry, 2003; COD 1510715). The relaxed volume is 1.9% smaller. In the measured cell, the relaxed fractional coordinates put every atom within 0.04 Å of its measured place.", "Measured: volume 13.03 Å³/atom (diffraction)."], "notes_on_the_results": {"notes": ["Through its 13 O, Ba shares faces with 6 Ba and 6 Ti, edges with 4 B, and corners with 10 Ba. Through its 6 O, Ti shares faces with 6 Ba, and corners with 4 Ti (Ti–O–Ti 143 to 165°) and 2 B. Through its 3 O, B shares edges with 6 Ba, and corners with 3 Ti.", "The formation energy is relative to bcc Ba, ω-Ti (lower in r²SCAN than its usual form), α-rhombohedral B and O₂ molecules.", "The relaxed crystal is itself among the listed phases, one from the Materials Project, and the Materials Project or the COD lists a sample in its space group.", "No moments survive from a start with parallel spins.", "The band gap is indirect, from A to Γ. The least direct gap lies at Γ."]}, "run_times": {"relaxation_and_ground_state": ["r²SCAN single point (20 atoms, 54 k-points, spin-polarised): 3 s on one H100 GPU.", "r²SCAN single point (20 atoms, 250 k-points): 19 s on 4 vCPUs (AMD EPYC).", "r²SCAN relaxation (20 atoms, 54 k-points, 5 steps): 15 s on 4 vCPUs (Intel Xeon 6975P-C).", "r²SCAN single point with band energies, 3 runs (20 atoms, 54 k-points): from 12 s (bands at 6 k-points) to 32 s (bands at 27 k-points) on 4 vCPUs (Intel Xeon), summing to 76 s.", "Together these used 7.3 vCPU-minutes and 3 s of an H100."]}}